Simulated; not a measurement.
{"formula": "Sr3Ir2Sb4", "space_group": "C2/m", "property": "orbital make-up of the electronic states", "method": {"name": "r²SCAN+rVV10, with Löwdin's projections of the states", "program": "our DFT code", "known_error": "In our tests on 61 crystals, our DFT code and VASP agreed within 0.05 eV on a centre and 1 point on a share nine times in ten, but another choice of orbitals often changes a share by 10 to 60% of itself, and typically moves a centre by 0.1 eV, or by 0.3 for an early metal's d and 0.7 for a metal's p."}, "notes": ["Our DFT code projects the states on free atoms' orbitals, made orthogonal by Löwdin's method, and our own script averages over energy, so counts and shares are approximate.", "A shell's centre is the mean energy of the middle 80% of its filled states, over all its element's atoms, and its marks are the means around their 10% and 90% points. Its count includes its share of the bonds, so a formally empty shell has one too.", "Energies are from the Fermi level, and states are counted down to −12 eV, or −17 for Sb 5s and Sb 5p. A shell may have gaps between its marks, so its centre is a mean and needn't be a level. Weight in a distant band can pull a mark far out, and the centre too.", "Densities of states are of both spins, and are converged to about 5%, except beside narrow peaks and in dips. Those at the Fermi level are averaged over about 0.1 eV, so beside a steep edge they take in its tail.", "The rest of the states lies in shells that aren't named, such as most elements' outer s, or in no orbital, as between the atoms. Most metals' empty p shells aren't projected on, so their neighbours' counts and shares take in part of that weight.", "The empty d shell of Sr is projected on for the shares, and not for the counts.", "The d shell of Sr is wide enough to take in part of the neighbours' states, so its weight at the Fermi level can be too high.", "These states are calculated without spin–orbit coupling, which would split Ir 5d and Sb 5p."], "structure": {"cell": {"a": 12.063, "b": 4.626, "c": 9.133, "beta": 108.08}, "sites": [["Sr", "2a", 0, 0, 0], ["Sr", "4i", 0.3813, 0, 0.3037], ["Ir", "4i", 0.299, 0, 0.6142], ["Sb", "4i", 0.1006, 0, 0.3907], ["Sb", "4i", 0.2943, 0, 0.904]], "relaxed_in": "r²SCAN+rVV10", "starting_structure": "a calculated one from the Alexandria database"}, "values": {"filled_shells": {"Ir 5d": {"electrons_per_atom": 8.3, "centre_eV": -2.87, "lower_mark_eV": -4.9, "upper_mark_eV": -1.0}, "Sb 5s": {"electrons_per_atom": 1.7, "centre_eV": -9.82, "lower_mark_eV": -10.9, "upper_mark_eV": -5.3}, "Sb 5p": {"electrons_per_atom": 3.9, "centre_eV": -3.21, "lower_mark_eV": -5.3, "upper_mark_eV": -0.8}}, "states_at_the_fermi_level_per_eV_per_atom": 0.38, "mean_states_per_eV_per_atom_in_ranges_from_the_fermi_level": {"−1.5 to 0 eV": 0.52, "−0.3 to 0 eV": 0.37, "0 to 0.3 eV": 0.51, "0 to 1.5 eV": 0.48}, "shares_at_the_fermi_level_percent": {"Ir 5d": 33, "Sb 5p": 32, "Sr 4d": 23, "Sb 5s": 3, "the rest": 8}, "states_at_the_fermi_level_per_eV_per_atom_of_its_element": {"Sr 4d": 0.27, "Ir 5d": 0.57, "Sb 5s": 0.025, "Sb 5p": 0.28}}, "ground_state": {"method": "r²SCAN+rVV10", "program": "our DFT code", "energy_above_hull_meV_per_atom": 118, "magnetic_order": "none"}, "notes_on_the_results": {"notes": ["Within 1.5 eV of the Fermi level the density of states, per eV and atom and averaged over about 0.1 eV, is highest (0.75) at −1.20 eV. Within 1.5 eV of the Fermi level it is lowest (0.36) at −0.30 eV."]}, "run_times": {"this_property": ["Our DFT code, r²SCAN+rVV10 single point with density of states, 2 runs (9 atoms, 256 k-points, 1,800-point k-mesh for the density of states): 37 to 61 s each on 16 vCPUs.", "Of these, the runs added for the analysis of the shells (methods run: r²SCAN+rVV10) used 16 vCPU-minutes.", "Of these, the runs added for the analysis of the Fermi level (methods run: r²SCAN+rVV10) used 9.9 vCPU-minutes.", "A calculation may also rest on runs that weren't added for it."]}}